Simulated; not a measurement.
{"formula": "Sr2ZnMoO6", "space_group": "C2/m", "property": "effective masses", "method": {"name": "r²SCAN without spin–orbit coupling or phonons, as the bare bands' conductivity masses, averaged over each edge's carriers at 300 K", "program": "The DFT code and BoltzTraP2 26.3.1", "known_error": "In our tests against HSE06 with spin–orbit coupling, r²SCAN's mean masses were 8% off for the electrons of 12 semiconductors and 13% off for the holes of nine, which were mostly too light."}, "notes": ["A carrier's mass is the harmonic mean over directions.", "The distance to the next band is the least at one k-point, among the states within 0.1 eV of the edge.", "Coordinates of k are in the reciprocal axes of the conventional cell.", "The remaining notes are on the crystal's structure and ground state.", "The gap in r²SCAN is typically 20 to 30% too narrow, by our tests."], "values": {"electron_mass_mₑ": 2.1, "electron_masses_by_direction_mₑ": {"along b": 1.6, "at 3° from c": 1.8, "at 3° from the normal to the bc plane": 3.7}, "electron_density_of_states_mass_mₑ": 2.7, "effective_density_of_conduction_states_at_300_K_per_cm3": 1.1e+20, "conduction_bottom_at": "zone-boundary point k = (1, 0, 0)", "distance_to_the_next_conduction_band_eV": 0.41, "hole_mass_mₑ": 1.0, "hole_masses_by_direction_mₑ": {"along b": 0.8, "at 3° from c": 0.96, "at 3° from the normal to the bc plane": 1.4}, "hole_density_of_states_mass_mₑ": 3.6, "effective_density_of_valence_states_at_300_K_per_cm3": 1.7e+20, "valence_top_at": "zone-boundary point k = (1, 0, −0.5)", "distance_to_the_next_valence_band_eV": 0.01}, "structure": {"cell": {"a": 9.682, "b": 5.588, "c": 5.64, "beta": 125.5}, "sites": [["Sr", "4i", 0.2504, 0, 0.747], ["Zn", "2a", 0, 0, 0], ["Mo", "2d", 0, 0.5, 0.5], ["O", "4i", 0.2608, 0, 0.204], ["O", "8j", 0.0299, 0.2591, 0.2917]], "relaxed_in": "r²SCAN", "starting_structure": "a calculated one from the Alexandria database"}, "ground_state": {"method": "r²SCAN", "program": "dft", "energy_above_hull_meV_per_atom": 3, "magnetic_order": "none"}, "run_times": {"this_property": ["r²SCAN single point with band energies (10 atoms, 4×4×4 k-mesh, bands at 121 k-points): 23 s on 4 vCPUs (Intel Xeon).", "r²SCAN single point with band energies, 4 runs (10 atoms, 4×4×4 k-mesh): from 6 s to 11 s (both of those: bands at 320 k-points) on 16 vCPUs, summing to 34 s.", "BoltzTraP2, band interpolation and Boltzmann transport (10 atoms, 6 bands, 643 irreducible k-points): 9 s on 4 vCPUs (Intel Xeon).", "Together these used 11 vCPU-minutes."]}}